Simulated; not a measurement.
{"formula": "ScNi2", "space_group": "Fd-3m", "property": "shifts of the vibrations at Γ with pressure", "method": {"name": "harmonic modes at Γ, from force constants by perturbation theory in r²SCAN, in cells with 2% less and more volume, with the shape and atoms relaxed", "program": "The DFT code, with our own scripts for the modes and their slopes", "known_error": "In our only test on a metal, Sb, the slope was nearly twice the measured one, while in 14 insulators without moments, half of 62 measured slopes, all under 10 cm⁻¹ per GPa, were met within 0.4."}, "notes": ["A Grüneisen parameter is −d ln ν/d ln V, and a slope is that times the frequency over the bulk modulus, both at zero pressure and 0 K.", "In our tests, two codes' Grüneisen parameters differed by up to 0.15 for lines above 170 cm⁻¹, and mostly by up to 0.4 for those from 90 to 150, and none under 90 was compared. For a line near 90 cm⁻¹ that pressure softens fast, they were −5.9 and −4.4.", "In our tests on 20 non-magnetic metals in r²SCAN, 1.5 times the k-points along each axis changed the highest line's Grüneisen parameter by 3% or less in 18, and by 10 and 14% in the other two.", "The k-points can move a metal's low modes far: in our tests a denser mesh raised one by half in one metal, and made a large imaginary one real in another."], "caution": "Some of these results are doubtful; see the notes after them.", "values": {"highest_mode_slope_cm-1_per_GPa": 4.8, "highest_mode_gruneisen_parameter": 2.27, "least_gruneisen_parameter_of_modes_from_50_cm-1": 0.5, "modes": [{"frequency_cm-1": 123, "symmetry": "T2u", "allowed_in": "neither Raman nor infrared", "gruneisen_parameter": 0.5, "slope_cm-1_per_GPa": 0.4, "kinetic_energy_and_motion": "Ni 100%"}, {"frequency_cm-1": 159, "symmetry": "T1u", "allowed_in": "infrared", "gruneisen_parameter": 2.3, "slope_cm-1_per_GPa": 2.3, "kinetic_energy_and_motion": "Sc 69%, Ni 31%"}, {"frequency_cm-1": 213, "symmetry": "Eu", "allowed_in": "neither Raman nor infrared", "gruneisen_parameter": 1.92, "slope_cm-1_per_GPa": 2.6, "kinetic_energy_and_motion": "Ni 100%"}, {"frequency_cm-1": 248, "symmetry": "T2g", "allowed_in": "Raman", "gruneisen_parameter": 1.31, "slope_cm-1_per_GPa": 2.1, "kinetic_energy_and_motion": "Sc 100%"}, {"frequency_cm-1": 264, "symmetry": "T1u", "allowed_in": "infrared", "gruneisen_parameter": 2.14, "slope_cm-1_per_GPa": 3.6, "kinetic_energy_and_motion": "Ni 96%"}, {"frequency_cm-1": 330, "symmetry": "A2u", "allowed_in": "neither Raman nor infrared", "gruneisen_parameter": 2.27, "slope_cm-1_per_GPa": 4.8, "kinetic_energy_and_motion": "Ni 100%"}], "bulk_modulus_GPa": 156}, "structure": {"origin_choice": 2, "cell": {"a": 6.848}, "sites": [["Sc", "8a", 0.125, 0.125, 0.125], ["Ni", "16d", 0.5, 0.5, 0.5]], "relaxed_in": "r²SCAN", "starting_structure": "a measured one from the Crystallography Open Database"}, "ground_state": {"method": "r²SCAN", "program": "dft", "energy_above_hull_meV_per_atom": 0, "magnetic_order": "none"}, "notes_on_the_results": {"notes": ["If it's really a metal, free electrons largely hide the infrared lines.", "A separate calculation of its harmonic spectrum, by frozen waves, found no imaginary mode at its own wavevectors."]}, "run_times": {"this_property": ["r²SCAN relaxation in a fixed cell, 3 runs (6 atoms, 10×10×10 k-mesh, 1 step): 8 to 9 s each on 4 vCPUs (AMD EPYC), summing to 25 s.", "r²SCAN DFPT Γ-point phonons with their ground state, 3 runs (6 atoms, 10×10×10 k-mesh): 1.8 to 2.2 min each on 16 vCPUs (AMD EPYC), summing to 5.8 min.", "Together these used 95 vCPU-minutes."]}}